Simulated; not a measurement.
{"formula": "EuBi3O4Cl4", "space_group": "Pmm2", "property": "relaxed structure and formation energy", "method": {"name": "r²SCAN+rVV10", "program": "dft", "known_error": "On layered crystals in our tests, it missed measured formation enthalpies by 0.08 eV per atom and volumes by 1.9% on average. Its competing phases and elements may have used any of our builds. Put on one zero, their energies agreed within 0.13 meV per atom in nine of ten, but about one magnetic run in fifty ended in another state."}, "notes": ["A learned potential took the relaxation's first steps, and DFT finished it. No distortion of lower symmetry was looked for, except any that an order of spins or orbitals brings, so the crystal may be unstable against one.", "The values with spin–orbit coupling rest on a further run, with no atom moved and the spins started along c. All the others leave it out. In our tests on four compounds of Pb, formation energies lay 0.12 eV per atom below measured enthalpies on average without the coupling, and 0.03 below with it.", "The hull is built from a list of measured and predicted phases of these elements, in the same method. Most of those were relaxed by a learned potential and then loosely by DFT, which in a few left the potential's cell as it was.", "Without spin–orbit coupling, which lowers free atoms of Tl, Pb, Bi and Po, the cohesive energy is too high.", "A label such as Bi1 counts that element's sites, in the structure's order.", "Our list of phases has no other structure of this formula, so none was compared.", "r²SCAN puts Eu's filled 4f levels too high, which narrows the gap of a compound of divalent Eu or closes it, and its volume can be 5% too small. It also binds trivalent Eu too weakly, by about 0.6 eV for each Eu atom beyond its usual error, in our test against measurement.", "Beside the open 4f shell of trivalent Ce, Eu or Yb, the gap in r²SCAN+rVV10 usually opens at the 4f levels, and was 4 to 8 times too narrow in our tests on five oxides.", "r²SCAN+rVV10 can choose the wrong magnetic order, or give one to a crystal that really has none."], "caution": "Some of these results are doubtful; see the notes after them.", "values": {"formation_energy_eV_per_atom": -1.885, "energy_above_hull_meV_per_atom": 0, "cohesive_energy_eV_per_atom": 4.11, "band_gap_eV": 0.15, "gap_is_direct": true, "least_direct_gap_eV": 0.15, "density_g_per_cm3": 7.43, "volume_Å3_per_atom": 18.35, "magnetic_order": "ferromagnetic", "kind_of_order_is_decided_in_this_method": false, "net_moment_μB_per_formula_unit": 6.0, "formation_energy_with_spin_orbit_eV_per_atom": -1.774, "band_gap_with_spin_orbit_eV": 0.13, "dimensions_of_bonding": 3, "is_polar": true, "nearest_neighbours_Å": {"Bi–O": 2.26, "Eu–O": 2.36, "Eu–Cl": 2.92, "Bi–Cl": 3.08}, "neighbours": {"Eu": "4 O (2 at 2.36 and 2 at 2.38 Å) and 5 Cl (4 at 2.92 and 1 at 3.31 Å) [1 more Cl at 3.97 Å]", "Bi1": "4 O (2 at 2.26 and 2 at 2.28 Å) and 5 Cl (4 at 3.14 and 1 at 3.47 Å) [1 more Cl at 3.80 Å]", "Bi2": "4 O (1 at 2.27, 2 at 2.30 and 1 at 2.33 Å) and 4 Cl (2 at 3.08 and 2 at 3.09 Å) [1 more Cl at 3.52 Å]", "O1": "2 Bi at 2.27 Å and 2 Eu at 2.36 Å", "O2": "4 Bi (2 at 2.28 and 2 at 2.33 Å)", "O3": "3 Bi (1 at 2.26 and 2 at 2.30 Å) and 1 Eu at 2.38 Å", "Cl1": "4 Bi at 3.08 Å and 1 Eu at 3.31 Å", "Cl2": "5 Bi (4 at 3.09 and 1 at 3.47 Å)", "Cl3": "2 Eu at 2.92 Å and 2 Bi at 3.14 Å"}, "shortest_distances_of_other_pairs_Å": {"Bi–Bi": 3.68, "Eu–Bi": 3.74, "Eu–Eu": 3.88}, "lowest_mixture_of_other_formulas": [{"formula": "BiOCl", "space_group": "P4/nmm", "share_of_atoms": 0.75, "formation_energy_eV_per_atom": -1.504, "structure_is_from": "the Materials Project"}, {"formula": "EuOCl", "space_group": "P4/nmm", "share_of_atoms": 0.25, "formation_energy_eV_per_atom": -2.997, "structure_is_from": "the Materials Project"}], "energy_above_that_mixture_meV_per_atom": -8}, "structure": {"cell": {"a": 3.882, "b": 7.794, "c": 7.277}, "sites": [["Eu", "1a", 0, 0, 0], ["Bi", "1b", 0, 0.5, 0.0176], ["Bi", "2h", 0.5, 0.2467, 0.3512], ["O", "1c", 0.5, 0, 0.1848], ["O", "1d", 0.5, 0.5, 0.1808], ["O", "2g", 0, 0.2537, 0.1818], ["Cl", "1a", 0, 0, 0.5454], ["Cl", "1b", 0, 0.5, 0.5403], ["Cl", "2h", 0.5, 0.2338, 0.8342]], "relaxed_in": "r²SCAN+rVV10", "before_relaxation": {"source": "a calculated one, made by putting other elements into a structure from the Materials Project or the Crystallography Open Database and relaxing it with the learned potential PET-OMat", "space_group": "Pmm2", "cell": {"a": 3.934, "b": 7.871, "c": 7.691}, "sites": [["Eu", "1a", 0, 0, 0], ["Bi", "1b", 0, 0.5, 0.0149], ["Bi", "2h", 0.5, 0.247, 0.3363], ["O", "1c", 0.5, 0, 0.1776], ["O", "1d", 0.5, 0.5, 0.1716], ["O", "2g", 0, 0.2569, 0.1747], ["Cl", "1a", 0, 0, 0.5209], ["Cl", "1b", 0, 0.5, 0.5208], ["Cl", "2h", 0.5, 0.2362, 0.8336]]}}, "notes_on_the_results": {"notes": ["Through its 4 O and 5 Cl, Eu shares faces with 2 Eu and 2 Bi, edges with 4 Bi, and corners with 8 Bi. Through its 4 O and 5 Cl, Bi1 shares faces with 2 Eu and 2 Bi, edges with 4 Bi, and corners with 4 Eu and 4 Bi. Through its 4 O and 4 Cl, Bi2 shares faces with 4 Bi, edges with 2 Eu and 2 Bi, and corners with 2 Eu and 6 Bi.", "The crystal's strongest bonds, judged by their lengths, formed layers before its relaxation, and now form a three-dimensional network. A bond that joins them, Eu–Cl, has shortened from 3.68 to 3.31 Å.", "The formation energy is relative to distorted bcc Eu (antiferromagnetic in r²SCAN+rVV10), rhombohedral Bi, O₂ molecules and Cl₂ molecules.", "The relaxed crystal is itself among the listed phases, one from our own calculations.", "Its Eu has a moment of about 6 μB, which marks it as trivalent, or nearly so. The real trivalent ion has no moment in its ground state, since its orbital moment, which is left out here, cancels its spin. r²SCAN+rVV10 also puts its one empty majority-spin 4f level at or just above the Fermi level, which closes any real gap or makes it far too narrow.", "The magnetic order is undecided, since the lowest states are too close to rank with confidence.", "The gap depends on the order: in r²SCAN+rVV10 and on the same k-points, another state, with opposed spins and no net moment, has a gap that is 0.05 eV wider.", "The band gap is direct, at Γ. Both edges of the gap belong to the majority spin.", "Spin–orbit coupling changes the gap by at most a third, and on average narrows the direct gaps by under a third of the least one, so the bands are taken not to be inverted by it."]}, "run_times": {"relaxation_and_ground_state": ["r²SCAN+rVV10 single point, 8 runs (12 atoms, spin-polarised): from 22 s (96 k-points, light settings) to 34 s (72 k-points, light settings) on 4 vCPUs (Intel Xeon), summing to 4.0 min.", "r²SCAN+rVV10 single point, 6 runs (spin-polarised): from 10 s (24 atoms, 36 k-points, light settings) to 28 s (48 atoms, 24 k-points, light settings) on 16 vCPUs, summing to 1.8 min.", "r²SCAN+rVV10 relaxation, 3 runs (spin-polarised): from 14 s (12 atoms, 200 k-points, 2 steps) to 26 s (12 atoms, 160 k-points, 7 steps) on 16 vCPUs (AMD EPYC), summing to 59 s.", "r²SCAN+rVV10 single point, 3 runs (24 atoms, spin-polarised, light settings): from 23 s to 28 s (both of those: 36 k-points) on 16 vCPUs (AMD EPYC), summing to 77 s.", "r²SCAN+rVV10 single point with band energies, 3 runs (12 atoms, spin-polarised): from 8 s (60 k-points, bands at 17 k-points) to 55 s (200 k-points, bands at 129 k-points) on 16 vCPUs, summing to 77 s.", "r²SCAN+rVV10+SOC single point with band energies, 2 runs (12 atoms, 60 k-points): 16 s (bands at 17 k-points) and 17 s (with a search for the band edges over many further k-points) on 16 vCPUs (AMD EPYC).", "Together these used 1.8 vCPU-hours."]}}